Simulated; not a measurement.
{"formula": "Al2O3", "space_group": "R-3c", "property": "sound speeds, the Debye temperature, and rough estimates of the thermal conductivity", "method": {"name": "Christoffel's equation for sound, starting from the crystal as relaxed in rVV10", "program": "VASP 6.6.1", "run_in": "rVV10", "by_quantity": ["Debye temperature, longitudinal speed of sound, transverse speed of sound: rVV10, from the elastic constants"], "in_general": "The elastic constants, from strained cells in the ground state's own method, give the speeds and the Debye temperature. Cahill's model gives the conductivity of a glass, and Slack's formula a rough one for the crystal, with no scattering calculated and the anharmonicity guessed from Poisson's ratio. In our test on 51 measured crystals, with r²SCAN's elastic constants, Slack's was typically off by a factor of 2.6, either way. The ground state's own program gives the stresses. Our own scripts fit the elastic constants to them, and apply the published formulas."}, "structure": {"cell": {"a": 4.825, "c": 13.147}, "sites": [["Al", "12c", 0, 0, 0.1472], ["O", "18e", 0.3063, 0, 0.25]], "relaxed_in": "rVV10", "starting_structure": "a measured one from the Crystallography Open Database"}, "values": {"longitudinal_sound_speed_of_a_polycrystal_in_km/s": 10.47, "shear_sound_speed_of_a_polycrystal_in_km/s": 6.12, "Debye_mean_of_the_sound_speeds_in_km/s": 6.76, "highest_sound_speed_in_any_direction_in_km/s": 10.92, "lowest_sound_speed_in_any_direction_in_km/s": 5.43, "acoustic_impedance_of_a_polycrystal_in_MRayl": 40.1, "Debye_temperature_from_the_elastic_constants_in_K": 974, "least_lattice_thermal_conductivity_at_300_K_by_Cahill's_model_in_W/(m_K)": 1.76, "lattice_thermal_conductivity_at_300_K_by_Slack's_formula_in_W/(m_K)": 42.2}, "notes_on_the_results": {"notes": ["Sound, from the elastic constants by VASP's rVV10: in a polycrystal 10.47 km/s lengthwise and 6.12 in shear, from a bulk modulus of 229 GPa, a shear modulus of 143 GPa and a density of 3.83 g/cm³. Its acoustic impedance is 40.1 MRayl.", "The three waves' speeds in km/s are 10.79, 6.53 and 5.43 along a; 10.83, 5.76 and 5.76 along c. Over all directions they range from 5.43 to 10.92.", "Debye temperature: 974 K, from a mean speed of 6.76 km/s, which is over the single crystal's directions and weights the slowest waves most.", "Cahill's model gives 1.76 W/(m K) at 300 K for the conductivity that its lattice would have as a glass, which is roughly the least that it could have.", "Slack's formula gives 42 W/(m K) at 300 K, for 10 atoms in the primitive cell and a Grüneisen parameter of 1.46, which is only guessed from Poisson's ratio, 0.24. No scattering of phonons was calculated."]}, "run_times": {"this_calculation": ["The learned potential PET-OMat, finite-difference Hessian to precondition DFT's relaxation, 4 runs (10 atoms): 9 to 10 s each on 4 vCPUs (AMD EPYC), summing to 39 s.", "VASP, rVV10 relaxation in a fixed cell for the elastic constants, 4 runs (10 atoms, 6×6×6 k-mesh): from 74 s to 1.7 min (both of those: 2 steps) on 16 vCPUs, summing to 5.7 min.", "Together these used 93 vCPU-minutes."]}}